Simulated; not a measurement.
{"formula": "Y4PdAu3", "space_group": "Pmm2", "property": "surface energy and work function", "of": {"face": "(0 1 0)", "terminations": ["Y2PdAu, with Y2Au2 at 2.32 Å beneath it as cut", "Y2Au2, with Y2PdAu at 2.32 Å beneath it as cut"]}, "method": {"name": "r²SCAN on a slab", "program": "dft", "known_error": "In our r²SCAN tests, work functions were 0.2 eV too low on average and up to 0.7 (37 faces of 16 crystals), and five elements' mean surface energies within 21% of measurement; compounds' are untested."}, "notes": ["The surface stress is rough: in our test on one face of a metal, it went from 0.8 to 1.9 N/m with the mesh and the thickness.", "The cut breaks 14.8 Y–Au (3.03 to 3.04 Å), 4.9 Y–Pd (3.03 Å), 2.5 Au–Au (3.00 Å) and 2.5 Pd–Au (2.95 Å) bonds per nm², for the two new faces together.", "The slab's two sides differ, so its energy and stress are their means, and any pair of numbers is in the order of the terminations.", "The slab is bare and stoichiometric. A learned potential (PET-OMat) chose its cut and starting positions, from which r²SCAN relaxed it, with its middle held. A reconstruction may have been missed, and no other thickness was tried.", "The values leave out spin–orbit coupling."], "values": {"mean_surface_energy_J_per_m2": 1.28, "work_function_eV": [3.4, 3.45], "mean_tensile_surface_stress_averaged_over_directions_N_per_m": 0.7, "outer_atoms_move_out_from_slab_middle_A": [{"Y": -0.1, "Pd": -0.18, "Au": -0.09}, {"Y": -0.13, "Au": -0.09}]}, "structure": {"cell": {"a": 3.755, "b": 4.638, "c": 10.779}, "sites": [["Y", "1a", 0, 0, 0], ["Y", "1b", 0, 0.5, 0.2829], ["Y", "1c", 0.5, 0, 0.5106], ["Y", "1d", 0.5, 0.5, 0.7796], ["Pd", "1a", 0, 0, 0.729], ["Au", "1b", 0, 0.5, 0.5595], ["Au", "1c", 0.5, 0, 0.2318], ["Au", "1d", 0.5, 0.5, 0.0554]], "relaxed_in": "r²SCAN", "starting_structure": "a calculated one from the Alexandria database", "slab": {"atoms": 24, "thickness_A": 13.9, "surface_cell": {"a": 3.76, "b": 10.78, "gamma": 90.0}}}, "ground_state": {"method": "r²SCAN", "program": "dft", "energy_above_hull_meV_per_atom": 0, "magnetic_order": "none"}, "run_times": {"this_property": ["The learned potential PET-OMat, first guess at the structure, which DFT may not use (8 atoms): 8 s on 4 vCPUs (AMD EPYC).", "The learned potential PET-OMat, screening and relaxations of candidate slabs, 3 runs (at most 112 atoms): from 22 s (1 face) to 2.8 min (13 faces) on 16 vCPUs (AMD EPYC), summing to 4.1 min.", "r²SCAN relaxation in a fixed cell, 5 runs (cell with vacuum): from 15 s (8 atoms, 80 k-points, 4 steps) to 3.8 min (48 atoms, 20 k-points, 4 steps) on 16 vCPUs (Intel Xeon), summing to 7.6 min.", "r²SCAN single point, 2 runs (8 atoms, 180 k-points, cell with vacuum): 78 to 89 s each on 4 vCPUs (Intel Xeon).", "r²SCAN single point, 7 runs: from 19 s (8 atoms, 1,260 k-points) to 5.7 min (48 atoms, 45 k-points, cell with vacuum) on 16 vCPUs (Intel Xeon), summing to 14 min.", "Together these used 6.9 vCPU-hours.", "These runs were for 5 cuts of its faces together."]}}